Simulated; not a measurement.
{"formula": "PbS", "space_group": "Fm-3m", "property": "a dopant's or impurity's charge states, levels and formation energy", "of": {"defect": "interstitial As"}, "series": ["Guests between the atoms in PbS (Fm-3m)", "As between the atoms in different crystals"], "results": {"r²SCAN+rVV10": {"method": {"name": "r²SCAN+rVV10 supercell at one k-point, searched from several starting structures in PBEsol, with more supplied afterwards, corrected for its size, and set against HSE06's band edges, with the energies of the states that are stable or nearly so from a larger supercell of 128 atoms at four k-points", "program": "VASP 6.6.1 for the supercells and the alignment of the band edges, and our DFT code for the host's permittivities, gap in HSE06 and competing phases, with our own scripts for the search, the relaxations and the size correction", "known_error": "As it's run here, against 10 measured levels of interstitials (all in Si or Ge), this method was 0.08 eV off on average, or 7% of the gap (18% at worst), where guessing mid-gap is 27% off. Any that it didn't find in the gap (2) count as at its edge. That passed our mark. For impurities of all sorts it missed our pass mark in Ge, since it lacked over a fifth of the levels and it often mistook the change from one guest to another: 29 levels were 24% of the gap off on average, and mostly too high. The tests of the method as it's run here weren't blind: the calculation, and our rules for which values count, were refined after results on those cases had been seen, though nothing was fitted to them. Formation energies were checked only for 8 interstitial 3d metals in Si, and were 0.43 eV (16%) from measured ones on average, and mostly too low.", "formation_energies": "They are VASP's, all lowered by 0.03 eV, which is our DFT code's difference from it on single points at a charge of +1, each with its own elements. That is because VASP's PAW files here are lighter."}, "values": {"host_band_gap_in_HSE06_eV": 0.8, "stable_charges": [3, 1, -1], "further_charges_may_be_stable": true, "transition_levels": [{"charges": "+3/+1", "below_conduction_band_eV": 0.53}, {"charges": "+1/-1", "above_valence_band_eV": 0.42, "below_conduction_band_eV": 0.38}], "formation_energy_with_fermi_level_at_valence_band_top_eV": {"+3": 1.83, "+2": 2.34, "+1": 2.38, "0": 2.91, "-1": 3.22}, "formation_energy_with_fermi_level_in_mid_gap_eV": 2.79, "growth_for_these_energies": {"favours_the_defect": "most", "chemical_potentials_from_elements_at_0_K_eV": {"As": 0.0}, "in_equilibrium_with": ["elemental As"]}, "capture_of_a_carrier": {"check_of_the_relaxation_energy": {"method": "r²SCAN+rVV10 in VASP, on its own structures, corrected for each cell's size", "in_128_atoms_with_four_k_points_eV": 0.32}, "charge_before": 0, "captures": "electron", "zero_phonon_line_eV": 0.49, "huang_rhys_factor": null, "classical_barrier_to_nonradiative_capture_eV": 0.04, "emission_peak_if_radiative_eV": null, "emission_width_at_300_K_eV": null}}, "bader_charges": {"method": "Bader's partition of r²SCAN+rVV10's density in our DFT code, on VASP's structures and spins, in units of e. They are usually much smaller than formal charges.", "by_the_cell's_charge": {"+3": {"guest": 0.78, "nearest_neighbours": [{"element": "S", "count": 3, "mean_charge": -0.82, "in_the_perfect_crystal": -1.06}]}, "+1": {"guest": 0.29, "nearest_neighbours": [{"element": "Pb", "count": 1, "mean_charge": 0.85, "in_the_perfect_crystal": 1.06}, {"element": "S", "count": 3, "mean_charge": -0.93, "in_the_perfect_crystal": -1.06}]}, "−1": {"guest": -0.3, "nearest_neighbours": [{"element": "S", "count": 1, "mean_charge": -0.82, "in_the_perfect_crystal": -1.06}]}}}, "second_code": {"method": "Our DFT code repeated the stable states in r²SCAN+rVV10 as single points on VASP's structures and spins, with its own PAW files and its own energies of the elements. It then searched each for a lower electronic state, with the spin free and the atoms held. The structures, the band edges, any change in a larger supercell and any hydrogen-like estimate are taken from the first calculation, so those aren't checked.", "levels_above_valence_band": {"(+3/+1)": {"difference_as_percent_of_the_gap": 0.0}, "(+1/−1)": {"VASP_eV": 0.42, "dft_eV": 0.41, "difference_as_percent_of_the_gap": -1.1}}, "formation_energy_from_the_elements_in_mid_gap": {"VASP_eV": 2.81, "dft_eV": 2.79, "difference_as_percent": -1.0}, "search_by_charge": {"+3": "It found no state more than 0.05 eV lower.", "+1": "It found no state more than 0.05 eV lower.", "−1": "It found no state more than 0.05 eV lower."}}}, "HSE06": {"method": {"name": "HSE06 supercell at one k-point, with the atoms relaxed from where r²SCAN+rVV10 left them after a search in PBEsol, and from the structures that were supplied afterwards, and corrected for its size, with r²SCAN+rVV10's changes of energy in a larger supercell of 128 atoms at four k-points", "program": "Our DFT code, after the semilocal runs in VASP 6.6.1, with our own scripts for the search, the relaxations and the size correction", "known_error": "As it's run here, against 9 measured levels of interstitials (all in Si or Ge), this method was 0.13 eV off on average, or 12% of the gap (28% at worst), where guessing mid-gap is 26% off. Any that it didn't find in the gap (2) count as at its edge. That missed our pass mark, since it lacked over a fifth of the levels. It gave no value for 1 more. For impurities of all sorts it missed our pass mark in Ge, since it lacked over a fifth of the levels and it often mistook the change from one guest to another: 30 levels were 24% of the gap off on average, and mostly too high. The tests of the method as it's run here weren't blind: the calculation, and our rules for which values count, were refined after results on those cases had been seen, though nothing was fitted to them."}, "values": {"host_band_gap_eV": 0.8, "stable_charges": [3, 1, -1], "further_charges_may_be_stable": true, "transition_levels": [{"charges": "+3/+1", "above_valence_band_eV": 0.36, "below_conduction_band_eV": 0.45}, {"charges": "+1/-1", "above_valence_band_eV": 0.45, "below_conduction_band_eV": 0.35}]}}, "DD-RSH-CAM": {"method": {"name": "DD-RSH-CAM supercell at one k-point, with the atoms relaxed from where r²SCAN+rVV10 left them after a search in PBEsol, and from the structures that were supplied afterwards, and corrected for its size, with r²SCAN+rVV10's changes of energy in a larger supercell of 128 atoms at four k-points", "program": "Our DFT code, after the semilocal runs in VASP 6.6.1, with our own scripts for the search, the relaxations and the size correction", "known_error": "As it's run here, against 9 measured levels of interstitials (all in Si or Ge), this method was 0.23 eV off on average, or 20% of the gap (54% at worst), and mostly too high, where guessing mid-gap is 26% off. Any that it didn't find in the gap (2) count as at its edge. That missed our pass mark, since it lacked over a fifth of the levels. It gave no value for 1 more. For impurities of all sorts it missed our pass mark in Ge, since it lacked over a fifth of the levels and it often mistook the change from one guest to another: 30 levels were 23% of the gap off on average, and mostly too high. The tests of the method as it's run here weren't blind: the calculation, and our rules for which values count, were refined after results on those cases had been seen, though nothing was fitted to them."}, "values": {"host_band_gap_eV": 0.59, "stable_charges": [3, 1, -1], "further_charges_may_be_stable": true, "transition_levels": [{"charges": "+3/+1", "above_valence_band_eV": 0.23, "below_conduction_band_eV": 0.36}, {"charges": "+1/-1", "above_valence_band_eV": 0.35, "below_conduction_band_eV": 0.24}]}}}, "formation_energy_from_the_elements_in_mid_gap": {"about": "The guest comes from its element at 0 K, and any atom that it replaces returns to its own, so no compound limits their chemical potentials. The Fermi level is in the middle of HSE06's gap, and each method has its own lowest charge there. The elements have r²SCAN's structures and magnetic orders in each method, but for weak moments and moves worth under 0.05 eV, and any change that r²SCAN found in a larger supercell is added in each, unless the notes on HSE06 say otherwise. Unless it's noted otherwise, the r²SCAN and rev-vdW-DF2 values are VASP's, shifted by our DFT code's difference from it on single points in r²SCAN. The HSE06 value comes from the same code and supercells as its levels, with no dispersion forces. The rev-vdW-DF2 value comes from single points in VASP on r²SCAN's structures and spins, at each charge within 0.5 eV of the lowest in r²SCAN. HSE06's and rev-vdW-DF2's formation energies haven't been checked against measurements.", "r²SCAN+rVV10": {"program": "VASP, shifted towards our DFT code", "charge": 1, "energy_eV": 2.79}, "HSE06": {"program": "our DFT code", "charge": 1, "energy_eV": 2.81, "by_charge_with_fermi_level_at_valence_band_top_eV": {"+3": 1.69, "+1": 2.41, "−1": 3.31}}, "rev-vdW-DF2": {"program": "VASP, shifted towards our DFT code", "charge": 1, "energy_eV": 2.69}, "agreement": {"on_the_sign": "they agree", "spread_eV": 0.12, "spread_as_percent_of_the_mean_size": 4}}, "explaining_quantities": {"about": "These are for the first supercell, and the charges that came out stable, except those whose energy is only an estimate. Each functional relaxes from the last one's structure, and stops once it's predicted to gain under 8 meV more (16 in r²SCAN, after its first step), so distances may be a few hundredths of an Å off its own minimum, or still the last one's. One k-point can split bonds that should be equal, by as much as 6% for a soft centre in a narrow gap, and so a splitting of that size doesn't show a real distortion. A guest's move off its site may be false too. Orbitals are Kohn–Sham ones at the supercell's one k-point, which misses the band edges, and count from that functional's own valence-band top with no correction for the cell's charge, so they aren't transition levels. The nearest atoms needn't all be bonded.", "host_band_edges_on_r²SCAN+rVV10's_structure_with_the_mean_potentials_aligned": {"r²SCAN+rVV10": {"valence_band_top_eV": 0.0, "conduction_band_bottom_eV": 0.6}, "HSE06": {"valence_band_top_eV": -0.15, "conduction_band_bottom_eV": 0.66}}, "host_static_permittivity_in_r²SCAN_principal_values": [217.1, 217.1, 217.1], "r²SCAN+rVV10": {"moments_and_shares": "within VASP's atomic spheres", "by_charge": {"+3": {"nearest_atoms_Å": {"S": [2.23, 2.24, 2.25], "Pb": [2.84]}, "largest_move_of_a_host_atom_Å": 2.01, "the_cell's_moment_μB": 0, "highest_filled_orbital": {"eV": -0.45, "percent_on_the_guest": 0}, "lowest_empty_orbital": {"eV": 0.78, "percent_on_the_guest": 9}}, "+1": {"nearest_atoms_Å": {"S": [2.47, 2.47, 2.52], "Pb": [2.76]}, "largest_move_of_a_host_atom_Å": 1.13, "the_cell's_moment_μB": 0, "highest_filled_orbital": {"eV": -0.24, "percent_on_the_guest": 13}, "lowest_empty_orbital": {"eV": 0.9, "percent_on_the_guest": 5}}, "-1": {"nearest_atoms_Å": {"S": [2.18], "Pb": [2.79, 2.79, 2.79]}, "largest_move_of_a_host_atom_Å": 1.32, "the_cell's_moment_μB": 0, "highest_filled_orbital": {"eV": 0.1}, "lowest_empty_orbital": {"eV": 0.98, "percent_on_the_guest": 1}}}}, "HSE06": {"moments_and_shares": "Hirshfeld's and Voronoi's, in our DFT code", "by_charge": {"+3": {"nearest_atoms_Å": {"S": [2.22, 2.24, 2.24], "Pb": [2.81]}, "largest_move_of_a_host_atom_Å": 2.01, "the_cell's_moment_μB": 0, "highest_filled_orbital": {"eV": -0.5, "percent_on_the_guest": 0}, "lowest_empty_orbital": {"eV": 1.06, "percent_on_the_guest": 5}}, "+1": {"nearest_atoms_Å": {"S": [2.48, 2.48, 2.5], "Pb": [2.75]}, "largest_move_of_a_host_atom_Å": 1.14, "the_cell's_moment_μB": 0, "highest_filled_orbital": {"eV": -0.33, "percent_on_the_guest": 12}, "lowest_empty_orbital": {"eV": 1.15, "percent_on_the_guest": 3}}, "-1": {"nearest_atoms_Å": {"S": [2.19], "Pb": [2.78, 2.79, 2.79]}, "largest_move_of_a_host_atom_Å": 1.33, "the_cell's_moment_μB": 0, "highest_filled_orbital": {"eV": 0.05, "percent_on_the_guest": 21}, "lowest_empty_orbital": {"eV": 1.21, "percent_on_the_guest": 1}}}}, "DD-RSH-CAM": {"moments_and_shares": "Hirshfeld's and Voronoi's, in our DFT code", "by_charge": {"+3": {"nearest_atoms_Å": {"S": [2.22, 2.24, 2.24], "Pb": [2.84]}, "largest_move_of_a_host_atom_Å": 2.01, "the_cell's_moment_μB": 0, "highest_filled_orbital": {"eV": -0.53, "percent_on_the_guest": 0}, "lowest_empty_orbital": {"eV": 0.88, "percent_on_the_guest": 4}}, "+1": {"nearest_atoms_Å": {"S": [2.45, 2.45, 2.49], "Pb": [2.77]}, "largest_move_of_a_host_atom_Å": 1.14, "the_cell's_moment_μB": 0, "highest_filled_orbital": {"eV": -0.36, "percent_on_the_guest": 12}, "lowest_empty_orbital": {"eV": 0.96, "percent_on_the_guest": 2}}, "-1": {"nearest_atoms_Å": {"S": [2.18], "Pb": [2.8, 2.8, 2.8]}, "largest_move_of_a_host_atom_Å": 1.33, "the_cell's_moment_μB": 0, "highest_filled_orbital": {"eV": -0.03, "percent_on_the_guest": 20}, "lowest_empty_orbital": {"eV": 1.02, "percent_on_the_guest": 1}}}}}, "structure": {"host": {"relaxed_in": "r²SCAN+rVV10", "relaxed_by": "our DFT code", "cell": {"a": 5.942}, "sites": [["Pb", "4a", 0, 0, 0], ["S", "4b", 0.5, 0.5, 0.5]], "starting_structure": "a measured one from the Crystallography Open Database"}, "defect_in_r²SCAN+rVV10": {"supercell_vectors_Å": [[8.913, 0.0, -8.913], [0.0, 8.913, -8.913], [8.913, 8.913, 0.0]], "the_16_nearest_atoms_from_the_guest_by_charge_Å": {"+3": [["S", 0.43, 2.14, -0.44], ["S", -2.18, -0.35, -0.4], ["S", 0.39, -0.35, 2.18], ["Pb", 1.6, -1.68, -1.63], ["Pb", -2.58, -0.44, 2.57], ["Pb", 0.5, 2.61, 2.53], ["Pb", -2.55, 2.61, -0.51], ["S", 3.7, -0.28, -0.4], ["S", 0.39, -0.27, -3.72], ["S", 0.31, -3.75, -0.32], ["S", -2.47, 2.51, 2.45], ["Pb", 0.48, -3.49, 2.46], ["Pb", -2.48, -3.49, -0.49], ["Pb", 3.55, -0.43, 2.45], ["Pb", -2.46, -0.42, -3.56], ["Pb", 3.55, 2.53, -0.49]], "+1": [["S", 1.14, 0.99, -1.96], ["S", -1.96, 1.0, 1.13], ["S", 1.11, -1.98, 1.09], ["Pb", 1.67, 1.46, 1.65], ["Pb", -2.14, 0.82, -2.15], ["Pb", -2.07, -2.21, 0.98], ["Pb", 0.99, -2.21, -2.07], ["S", -2.09, -2.25, -2.09], ["S", 0.92, 4.08, 0.92], ["S", 0.78, 0.76, 4.23], ["S", 4.25, 0.75, 0.79], ["Pb", 0.99, 3.88, -1.96], ["Pb", -1.96, 3.89, 0.99], ["Pb", -2.02, 0.84, 4.02], ["Pb", 4.02, 0.83, -2.02], ["Pb", 0.98, -2.11, 4.02]], "-1": [["S", -1.3, -1.11, 1.35], ["Pb", 2.67, -0.6, 0.53], ["Pb", -0.61, 2.67, 0.52], ["Pb", -0.58, -0.61, -2.66], ["S", -0.44, 2.49, -2.53], ["Pb", -0.37, -3.56, 0.36], ["S", 2.57, 2.49, 0.49], ["S", 2.55, -0.48, -2.53], ["Pb", -3.77, -0.42, 0.44], ["Pb", -0.42, -0.39, 3.79], ["S", -3.43, -0.51, -2.41], ["Pb", 2.42, 2.43, -2.48], ["S", 2.45, -0.51, 3.44], ["S", -3.46, 2.52, 0.55], ["S", -0.48, 2.53, 3.47], ["S", -0.48, -3.56, -2.5]]}}}, "notes": {"on all the methods": ["Charges from +3 to −3 were calculated, in a supercell of 54 atoms whose images lie 12.6 Å apart. There, at one mean-value k-point, away from Γ, VASP relaxed 167 defect structures with PBEsol, and then, with r²SCAN+rVV10, the best at each charge that the defect held. A relaxation stops, often at its first step in the second functional, once it is predicted to gain under 4 meV more in the first or 8 meV in the second (16 after its first step), and that gain is counted. One that runs out of steps may have up to 50 meV left. The size correction (after Kumagai and Oba) uses a static permittivity of over 200. Of the structures in PBEsol, 120 began from random places, at charges of +3, +2, +1, 0 and −1. An earlier best structure at each such charge was also relaxed further in PBEsol, towards a tolerance of 0.2 meV. Where PBEsol left other forms near the best there, the lowest few were relaxed in r²SCAN+rVV10 too. Last, ten in PBEsol began from the best structure of a nearby charge. That stage, with its finds carried to nearby charges, lowered the first supercell's own state by 0.08 eV at +3. Since the first supercell's size can decide between close structures, nine more of them, at charges of +1, 0 and −1, were relaxed in r²SCAN+rVV10 in a larger one too. So were two that came of relaxing a winner's structure at a nearby charge in the first supercell, at charges of +2 and 0. For the charge 0 such a structure lies 0.15 eV (19% of HSE06's gap) below the earlier choice there, and about level with it in the first supercell. It takes that one's place in both cells. For the charge −1 such a structure lies 0.13 eV (17% of HSE06's gap) below the earlier choice there, and 0.13 eV above it in the first supercell. It takes that one's place in both cells. Unless it was supplied later, a structure that was replaced didn't go on to the hybrids, in which it could be the lower. After all that, one more structure was supplied, since other runs of ours suggested a lower state or a further stable charge. At +2 there was one that we had reached by relaxations, at this charge or others, from a starting structure with the guest in a host atom's place and that atom beside it. That one was relaxed in r²SCAN+rVV10 in the first supercell and, if it was sound there, in the larger one, which decides. That lowered r²SCAN+rVV10's own state by 0.12 eV at +2. Each form that we had reached so was also tried in PBEsol at any nearby charge where it seemed promising, and only the best were supplied.", "But for what was supplied, only its likeliest places and some random ones were calculated, so a lower one may have been missed.", "A guest that takes a host atom's site, and leaves that atom between the others, can count as this defect too, but the search often misses such forms. The values aren't compared with those of the two as separate defects, which may cost less.", "At a charge of +3 it has pushed one Pb so far that it may have taken that atom's site, and left that atom as the interstitial. The two may then cost less apart.", "Only the nearest neighbours are listed, so longer bonds may be left out.", "Every value leaves out spin–orbit coupling, which in r²SCAN+rVV10 narrows the host's gap by 0.48 eV (82%).", "The host was relaxed with its symmetry kept. On a coarser k-mesh that both codes took, VASP's gap with the supercell's PAW files differs from our DFT code's in HSE06 by +0.011 eV (+1.4%), and in DD-RSH-CAM by +0.051 eV (+8.7%). The conduction-band bottom is set by our DFT code's gap, so depths below it from VASP's cells would change by as much against VASP's own.", "DD-RSH-CAM's share of exact exchange comes from the electronic permittivity in r²SCAN, and wasn't made self-consistent. Fitted to the screening in the random-phase approximation on r²SCAN's bands, its inverse range is 1.22 Å⁻¹.", "Spin–orbit coupling closes the host's gap in r²SCAN, or nearly does, and may invert its bands, so that gap's change may understate how far the edges move.", "The search can still miss a lower structure. In 91 settled defects of a random sample, twelve further random starting structures at each charge that they held lowered the least energy at some Fermi level by over 0.1 eV in 11, in r²SCAN's first supercell. The median of those falls was 0.4 eV (17% of the gap), and the largest 1.9 eV. Counting unstable charges too, 27 of 424 states fell by over 0.1 eV. This record's search had one more round than was tested there, and how often that still misses a structure wasn't measured.", "At a charge of +3, the search's last stage replaced its earlier state, for a gain of under 0.5 eV. That earlier state could still be the lower in a larger supercell or a hybrid.", "To scale any error here, 0.1 eV is 12% of this crystal's gap in HSE06. The tests and other runs of ours that the methods' notes cite mostly used earlier builds of the programs."], "on r²SCAN+rVV10": ["Aligned by the mean electrostatic potential, HSE06's valence-band top lies 0.15 eV below r²SCAN+rVV10's, and its conduction-band bottom 0.06 eV above r²SCAN+rVV10's, whose gap is 0.60 eV with the supercell's settings. Unless it is said below, a deep level stays put while those edges move, so its depth changes by that edge's shift.", "With r²SCAN+rVV10, VASP also relaxed the states that are stable or nearly so in a larger supercell, of 128 atoms whose images lie 16.8 Å apart, and corrected them likewise. That changed their energies by −0.03 eV at +3, +0.17 eV at +2, +0.21 eV at +1, +0.20 eV at 0 and +0.12 eV at −1. In that cell they and the perfect crystal were last relaxed with four k-points in place of one, which by itself changed their energies by up to 0.06 eV, except that a state with a trapped or a widely spread carrier kept one, and takes that change from a state without it. The results include those changes, while the structures and the relaxation that follows a capture are the first cell's. Any other charge takes the change of the nearest one that was repeated, or of that one's earlier structure where the larger cell chose another. Counting from the valence-band top, and with the structures that the larger cell chose, the first cell alone gave (+3/+1) at 0.16 eV; (+1/−1) at 0.46 eV. A still larger cell might move (+3/+1) and the formation energy by up to as much again, either way.", "The level (+3/+1) takes more than one electron at once (negative U), and there the charge +2 lies 0.23 eV higher. The level (+1/−1) takes more than one electron at once (negative U), and there the charge 0 lies 0.11 eV higher.", "At a charge of −1, it has 1 S at 2.18 Å, and one S atom has moved 1.3 Å away from it. At a charge of +1, it has 3 S at 2.47 to 2.52 Å and 1 Pb at 2.76 Å, and one Pb atom has moved 1.1 Å away from it. At a charge of +3, it has 3 S at 2.24 Å, and one Pb atom has moved 2.0 Å away from it.", "At a charge of 0 the defect can capture an electron from the conduction-band bottom, which frees 0.49 eV. The atoms then move, by 13.3 amu^½ Å in mass-weighted distance, and give 0.28 eV to phonons, so the emission peaks at 0.21 eV. Of that relaxation, 0.04 eV is the correction for the cell's size, mostly for the ions' polarisation beyond it. The motion and its forces are only those within the cell. By the forces that set off that motion, the phonons' mean energy is 18 meV. That makes the band 0.17 eV wide at half its height in the cold, and 0.29 eV at 300 K. The two states' parabolas cross 0.04 eV up, which is the classical barrier to capture without light. Any error in HSE06's gap passes into these energies. This capture is at the level (0/−1), 0.31 eV above the valence-band top and 0.49 eV below the conduction-band bottom. That isn't among the levels above, since the state at a charge of 0 misses being stable by 0.11 eV where it comes nearest. In that state, with one unpaired electron and 42% of the atoms' spin on one As and two S, it has 1 S at 2.24 Å. Stiff modes rule the phonons' mean energy, and far softer ones the atoms' motion, so that Huang–Rhys factor can't be trusted. By these energies so much of what the capture frees goes to phonons that it would hardly give light, so its peak and width are only for information. In our tests of an earlier version of this method in GaN, emission peaks were 0.15 to 0.9 eV too low, or 4 to 26% of its gap.", "That near the valence-band top, and at so high a charge, (+3/+1) may not lie in the gap at all, given the error of the correction for the cell's size. The study stops at a charge of +3, though the defect may have more electrons to lose. So a level may be missing, and the formation energy too high where the Fermi level is low.", "The chemical potentials rest on energies at 0 K in r²SCAN+rVV10, by our DFT code, of the elements, the host and any competing phases, each relaxed within its symmetry and searched for lower magnetic states in small cells. Those phases were picked from lists of known and predicted crystals by earlier calculations and learned potentials' estimates, so one may have been missed. Unmeasured cells that seem to be only the host with a little of the guest weren't counted."], "on HSE06": ["Our DFT code then relaxed the perfect cell and seven of the defect's structures in HSE06, on the same lattice but without dispersion forces. The perfect cell's atoms hardly moved. The valence-band top is the perfect cell's highest level, moved by HSE06's step from its k-point to the true top, and the gap of 0.8 eV is HSE06's by our DFT code.", "At each structure's end our DFT code searched for a lower electronic state, with the net spin free. The atoms were held in that search, so it can miss a state that is lower only once they have moved. For the states that count it found none more than 0.03 eV lower.", "Last, this hybrid relaxed the defect straight from each supplied structure. At +2 that gave no clearly lower state that is counted.", "With r²SCAN+rVV10, VASP also relaxed the states that are stable or nearly so in a larger supercell, of 128 atoms whose images lie 16.8 Å apart, and corrected them likewise. That changed their energies by −0.03 eV at +3, +0.17 eV at +2, +0.21 eV at +1, +0.20 eV at 0 and +0.12 eV at −1. In that cell they and the perfect crystal were last relaxed with four k-points in place of one, which by itself changed their energies by up to 0.06 eV, except that a state with a trapped or a widely spread carrier kept one, and takes that change from a state without it. HSE06 wasn't run in that cell, and its energies at those charges are given the same changes. A still larger cell might move a level by up to as much again, either way. Any other charge takes the change of the nearest one that was repeated, or of that one's earlier structure where the larger cell chose another. But the hybrid's state takes +0.13 eV at +2 instead, which is r²SCAN+rVV10's change for another of its structures or spins.", "As the Fermi level rises through the gap, the defect's charge goes from +3 to +1, then −1. (+3/+1) lies 0.36 eV above the valence-band top and 0.45 eV below the conduction-band bottom. It takes more than one electron at once (negative U), and there the charge +2 lies 0.35 eV higher. (+1/−1) lies 0.45 eV above the valence-band top and 0.35 eV below the conduction-band bottom. It takes more than one electron at once (negative U), and there the charge 0 lies 0.14 eV higher.", "Counting from the valence-band top, the study from r²SCAN+rVV10's energies, in the same gap, has (+3/+1) at 0.28 eV; (+1/−1) at 0.42 eV.", "At a charge of −1, it has 1 S at 2.19 Å, and one S atom has moved 1.3 Å away from it. At a charge of +1, it has 3 S at 2.48 Å and 1 Pb at 2.75 Å, and one Pb atom has moved 1.1 Å away from it. At a charge of +3, it has 3 S at 2.23 Å, and one Pb atom has moved 2.0 Å away from it.", "The defect's own relaxation in HSE06 gained 0.03 eV at +3, 0.03 eV at +2, 0.03 eV at +1, 0.02 eV at 0 and 0.02 eV at −1.", "The following capture's numbers are only for information, and aren't settled, since one of its two states isn't counted as stable. At a charge of 0 the defect can capture an electron from the conduction-band bottom, which frees 0.50 eV. The atoms then move, by 13.4 amu^½ Å in mass-weighted distance, and give 0.30 eV to phonons, so the emission peaks at 0.19 eV. Of that relaxation, 0.05 eV is the correction for the cell's size, mostly for the ions' polarisation beyond it. The motion and its forces are only those within the cell. By the forces that set off that motion, the phonons' mean energy is 19 meV, and so the Huang–Rhys factor is 16. That makes the band 0.18 eV wide at half its height in the cold, and 0.30 eV at 300 K. The two states' parabolas cross 0.03 eV up, which is the classical barrier to capture without light. Any error in HSE06's gap passes into these energies. This capture is at the level (0/−1), 0.31 eV above the valence-band top and 0.50 eV below the conduction-band bottom. That isn't among the levels above, since the state at a charge of 0 misses being stable by 0.14 eV where it comes nearest. In that state, with one unpaired electron, it has 1 S at 2.25 Å and 2 Pb at 2.73 Å.", "The study stops at a charge of +3, though the defect may have more electrons to lose. So a level may be missing where the Fermi level is low."], "on DD-RSH-CAM": ["Our DFT code then relaxed the perfect cell and seven of the defect's structures in DD-RSH-CAM, on the same lattice but without dispersion forces. The perfect cell's atoms hardly moved. The valence-band top is the perfect cell's highest level, moved by DD-RSH-CAM's step from its k-point to the true top, and the gap of 0.6 eV is DD-RSH-CAM's by our DFT code. DD-RSH-CAM's share of exact exchange falls from 100% at short range to 7% at long range, which is the inverse of the crystal's electronic permittivity, and is half way between at 0.4 Å.", "At each structure's end our DFT code searched for a lower electronic state, with the net spin free. The atoms were held in that search, so it can miss a state that is lower only once they have moved. For the states that count it found none more than 0.03 eV lower.", "Last, this hybrid relaxed the defect straight from each supplied structure. At +2 that gave the state that counts, whose gain on relaxing is from there.", "With r²SCAN+rVV10, VASP also relaxed the states that are stable or nearly so in a larger supercell, of 128 atoms whose images lie 16.8 Å apart, and corrected them likewise. That changed their energies by −0.03 eV at +3, +0.17 eV at +2, +0.21 eV at +1, +0.20 eV at 0 and +0.12 eV at −1. In that cell they and the perfect crystal were last relaxed with four k-points in place of one, which by itself changed their energies by up to 0.06 eV, except that a state with a trapped or a widely spread carrier kept one, and takes that change from a state without it. DD-RSH-CAM wasn't run in that cell, and its energies at those charges are given the same changes. A still larger cell might move a level by up to as much again, either way. Any other charge takes the change of the nearest one that was repeated, or of that one's earlier structure where the larger cell chose another.", "As the Fermi level rises through the gap, the defect's charge goes from +3 to +1, then −1. (+3/+1) lies 0.23 eV above the valence-band top and 0.36 eV below the conduction-band bottom. It takes more than one electron at once (negative U), and there the charge +2 lies 0.28 eV higher. (+1/−1) lies 0.35 eV above the valence-band top and 0.24 eV below the conduction-band bottom. It takes more than one electron at once (negative U), and there the charge 0 lies 0.14 eV higher.", "Counting from the valence-band top, the study from r²SCAN+rVV10's energies, in HSE06's gap of 0.8 eV, has (+3/+1) at 0.28 eV; (+1/−1) at 0.42 eV. That puts (+3/+1) 0.53 eV and (+1/−1) 0.38 eV below HSE06's conduction-band bottom.", "At a charge of −1, it has 1 S at 2.18 Å, and one S atom has moved 1.3 Å away from it. At a charge of +1, it has 3 S at 2.45 to 2.49 Å and 1 Pb at 2.77 Å, and one Pb atom has moved 1.1 Å away from it. At a charge of +3, it has 3 S at 2.23 Å, and one Pb atom has moved 2.0 Å away from it.", "The defect's own relaxation in DD-RSH-CAM gained 0.02 eV at +3, 0.03 eV at +2, 0.02 eV at +1, 0.02 eV at 0 and 0.01 eV at −1.", "The following capture's numbers are only for information, and aren't settled, since one of its two states isn't counted as stable. At a charge of 0 the defect can capture an electron from the conduction-band bottom, which frees 0.38 eV. The atoms then move, by 13.5 amu^½ Å in mass-weighted distance, and give 0.28 eV to phonons, so the emission peaks at 0.11 eV. Of that relaxation, 0.05 eV is the correction for the cell's size, mostly for the ions' polarisation beyond it. The motion and its forces are only those within the cell. By the forces that set off that motion, the phonons' mean energy is 17 meV, and so the Huang–Rhys factor is 16. That makes the band 0.16 eV wide at half its height in the cold, and 0.29 eV at 300 K. The two states' parabolas cross 0.01 eV up, which is the classical barrier to capture without light. Any error in DD-RSH-CAM's gap passes into these energies. This capture is at the level (0/−1), 0.20 eV above the valence-band top and 0.38 eV below the conduction-band bottom. That isn't among the levels above, since the state at a charge of 0 misses being stable by 0.14 eV where it comes nearest. In that state, with one unpaired electron and 38% of the atoms' spin on one As and two S, it has 1 S at 2.25 Å and 2 Pb at 2.73 Å.", "That near the valence-band top, and at so high a charge, (+3/+1) may not lie in the gap at all, given the error of the correction for the cell's size. The study stops at a charge of +3, though the defect may have more electrons to lose. So a level may be missing where the Fermi level is low."]}, "run_times": ["HSE06 single point, with a search for lower states, in our DFT code, 2 runs (54 to 55 atoms): 70 to 236 s each on 8 vCPUs (AMD EPYC).", "HSE06 relaxation, with a search for lower states, in our DFT code, 8 runs (54 to 55 atoms): 85 to 634 s each on 8 vCPUs (AMD EPYC).", "HSE06 band edges of the host in our DFT code (2 atoms): 5 s on 16 vCPUs (AMD EPYC).", "DD-RSH-CAM single point, with a search for lower states, in our DFT code, 2 runs (54 to 55 atoms): 85 to 211 s each on 8 vCPUs (AMD EPYC).", "DD-RSH-CAM relaxation, with a search for lower states, in our DFT code, 8 runs (54 to 55 atoms): 161 to 820 s each on 8 vCPUs (AMD EPYC).", "DD-RSH-CAM band edges of the host in our DFT code (2 atoms): 6 s on 16 vCPUs (AMD EPYC).", "HSE06 relaxation, with a search for lower states, in our DFT code (55 atoms): 18 s on one H100.", "DD-RSH-CAM relaxation, with a search for lower states, in our DFT code (55 atoms): 24 s on one H100.", "HSE06 single point of a reference in our DFT code (2 atoms): 28 s on 8 vCPUs (AMD EPYC).", "r²SCAN+rVV10 single point, with a search for lower states, in our DFT code, 4 runs (54 to 55 atoms): 35 to 178 s each on 8 vCPUs (AMD EPYC, Intel Xeon).", "r²SCAN+rVV10 single point of a reference in our DFT code (2 atoms): 8 s on 8 vCPUs (Intel Xeon)."]}